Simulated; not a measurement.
{"formula": "Sc", "space_group": "P6_3/mmc", "property": "relaxed structure and ground state", "method": {"name": "r²SCAN", "program": "VASP 6.6.1", "in_general": "The crystal is relaxed with density functional theory in VASP, a plane-wave PAW code, using r²SCAN, a meta-GGA functional, with spin. DFT starts from a learned potential's guess (PET-MAD or PET-OMat) where that lies near the starting structure, and from the starting structure too where the guess goes far. A few collinear magnetic orders are tried wherever a moment survives, and the relaxation keeps the starting symmetry unless such an order lowers it. All this is at 0 K, for perfectly ordered crystals, without zero-point energy, spin–orbit coupling, a Hubbard U or long-range dispersion forces. VASP gives the energies, forces and stresses, and our own optimiser moves the atoms and the cell, with the stress corrected for the finite cutoff."}, "values": {"volume_Å3_per_atom": 24.97, "density_g_per_cm3": 2.99, "formation_energy_eV_per_atom": 0.0, "cohesive_energy_eV_per_atom": 4.02, "band_gap_eV": 0.0, "magnetic_order": "ferromagnetic", "net_spin_moment_μB_per_formula_unit": 0.67, "largest_atomic_spin_moment_μB": 0.45}, "structure": {"cell": {"a": 3.287, "c": 5.337}, "sites": [["Sc", "2c", "1/3", "2/3", 0.25]], "relaxed_in": "r²SCAN", "starting_structure": "a measured one from the Crystallography Open Database", "before_relaxation": {"space_group": "P6_3/mmc", "cell": {"a": 3.309, "c": 5.268}, "sites": [["Sc", "2c", "1/3", "2/3", 0.25]]}}, "measured": ["Measured at an unlisted temperature: a = 3.309 Å and c = 5.268 Å (Saw et al., Physical Review B, 1983; COD 9011704). The relaxed volume is the same."], "notes_on_the_results": {"notes": ["Relaxed Sc: space group P6_3/mmc, 2 atoms in the primitive cell, 24.97 Å³ per atom, 2.99 g/cm³", "Neighbours: Sc has 12 Sc (6 at 3.27 and 6 at 3.29 Å) [anticuboctahedron].", "Formation energy: 0.000 eV per atom, from hcp Sc (space group P6_3/mmc, ferromagnetic in r²SCAN, unlike the real metal; the moments lower it by about 40 meV per atom).", "Magnetism: ferromagnetic, with a net moment of 0.67 μB per formula unit (μ₀M = 0.315 T). The moments within atomic spheres, whose radii are about 0.4 of each atom's shortest bond and so grow with it, are Sc 0.45 μB.", "This is the lowest state found from eight collinear starts. On the structure relaxed from parallel spins, rougher runs with fewer k-points give the states these energies in meV per Sc, by the share of Sc–Sc pairs that are opposed: parallel, 0; 1/4 at 3.28 Å, +12.5; half at 3.28 Å (0.2 μB on Sc), +31; no moments, +46. With each relaxed and with the full k-points, the best other state lies 13.6 meV per Sc higher.", "Band gap (r²SCAN): none, so it is a metal. The density of states at the Fermi level, averaged over about 0.1 eV, is 0.84 per eV per atom. Its spin polarisation is 16%, in favour of the minority spin."]}, "run_times": {"this_calculation": ["VASP, r²SCAN single point, 9 runs (light settings): from 26 s (2 atoms, 1,008 k-points) to 64 min (8 atoms, 252 k-points, spin-polarised) on 4 vCPUs, summing to 1.8 h.", "VASP, r²SCAN single point (4 atoms, 576 k-points, spin-polarised, light settings): 2.4 min on 16 vCPUs (AMD EPYC).", "The learned potential PET-OMat, finite-difference Hessian to precondition DFT's relaxation, 4 runs: from 6 s to 10 s (both of those: 4 atoms) on 4 vCPUs (AMD EPYC), summing to 31 s.", "VASP, r²SCAN relaxation (2 atoms, 1,152 k-points, spin-polarised, 4 steps): 5.8 min on 4 vCPUs (AMD EPYC).", "VASP, r²SCAN relaxation, 3 runs (spin-polarised): from 2.7 min (2 atoms, 2,560 k-points, 3 steps) to 9.9 min (4 atoms, 1,280 k-points, 4 steps) on 16 vCPUs (AMD EPYC), summing to 16 min.", "VASP, r²SCAN single point with band energies (2 atoms, 2,560 k-points, bands at 188 k-points, spin-polarised): 90 s on 16 vCPUs (AMD EPYC).", "Together these used 13 vCPU-hours."]}}